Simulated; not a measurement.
{"formula": "BiCdSe2I", "space_group": "C2/m", "property": "lattice thermal conductivity", "of": {"temperature_K": 600}, "method": {"name": "the phonons' Boltzmann equation with three-phonon, four-phonon and isotope scattering, and wave-like tunnelling between branches, on forces from r²SCAN+rVV10", "program": "The DFT code, phono3py 4.13 and FourPhonon 1.3, with our own scripts for the force constants", "known_error": "In our tests near 300 K, some in PBEsol, crystals that were too anharmonic for this method or had imaginary modes came out at 0.3 to 4 times the measured value."}, "notes": ["The crystal is taken as perfectly ordered, and any mixing of its elements on one kind of site, as in a solid solution, would usually lower the conductivity, and greatly if their masses differ widely.", "An element's sites are numbered in the order in which the structure lists them.", "Wavevectors q are in the reciprocal axes of the conventional cell.", "The vibrations are calculated without spin–orbit coupling, which can shift them with such heavy atoms.", "The remaining notes are on the crystal's structure and ground state.", "Without spin–orbit coupling, the gap in r²SCAN+rVV10 of a compound of Pb, Bi or Po can be far wider than the real one, as it is in PbTe and Bi₂Te₃.", "With spin–orbit coupling a gap in r²SCAN+rVV10 is usually too narrow, so it needn't be nearer the real one than the gap without."], "caution": "Some of these results are doubtful; see the notes after them.", "structure": {"cell": {"a": 13.636, "b": 4.193, "c": 10.19, "beta": 91.44}, "sites": [["Bi", "4i", 0.2846, 0, 0.1874], ["Cd", "2a", 0, 0, 0], ["Cd", "2c", 0, 0, 0.5], ["Se", "4i", 0.0795, 0, 0.7582], ["Se", "4i", 0.3578, 0, 0.9419], ["I", "4i", 0.3602, 0, 0.5754]], "relaxed_in": "r²SCAN+rVV10", "starting_structure": "a calculated one from the Materials Project"}, "values": {"conductivity_W_per_m_K": null}, "ground_state": {"method": "r²SCAN+rVV10", "program": "dft", "energy_above_hull_meV_per_atom": 3, "magnetic_order": "none"}, "notes_on_the_results": {"notes": ["The conductivity isn't settled, since at 600 K the calculated widths of its phonons are on average 14.7% of their frequencies, and we trust this perturbation theory only up to 8%. The fitted force constants give no imaginary phonon.", "The solution itself came to 0.43 W/(m K), as a mean over directions. That and the figures below may be far off, and count as no values. In our tests, crystals that were too anharmonic mostly came out at 0.4 to 0.9 times their measured conductivities, but CuI at 4 times. The force constants were fitted to the forces in 142 randomly displaced supercells, with Born charges found by perturbation theory with r²SCAN.", "By direction, the solution came to 0.37 W/(m K) along a, 0.57 along b and 0.35 along c, and its principal values are 0.33, 0.39 and 0.57. The lowest lies 36° from c.", "The heat capacity is 1.41 MJ/(m³ K). In displacements as large as classical thermal motion's, the cubic forces are 29% of the harmonic ones. The strongest bonds set that figure, which says little of a loosely held atom. Over all the modes, most of which carry little heat, the phonons' widths are on average 14.7% of their frequencies. Four-phonon collisions make 20% of the scattering of those that carry the heat.", "Half of the heat is carried by phonons below 25 cm⁻¹, and nine tenths below 88, in a spectrum that reaches 196. Half is carried by free paths of over 4.4 nm, in modes that hold 0.96% of the heat capacity. Half is carried by phonons that are faster than 1.4 km/s, and half by those that live longer than 3.3 ps. These medians follow whichever modes still carry the heat, so more scattering can raise them.", "By frequency, in steps of 20 cm⁻¹ from zero, the shares of the heat are 38, 31, 12, 8, 3, 3 and 2%, with 4% above 140. By branch, counted from the lowest at each wavevector, the first 6 carry 26, 19, 19, 3, 3 and 4%, and the other 24 together 26%.", "These are the 8 modes with the largest shares of the heat on this mesh of 1,050 wavevectors, each with its number of equivalent wavevectors, its frequency, speed and lifetime, and their joint share: branch 3 at q = (0, 1/15, 0), ×2, 17 cm⁻¹, 3.2 km/s, 13 ps, 3.3%; branch 1 at q = (0, 0, 1/7), ×2, 7 cm⁻¹, 1.4 km/s, 68 ps, 2.8%; branch 3 at q = (0, 1/15, 1/7), ×4, 21 cm⁻¹, 2.8 km/s, 8.5 ps, 2.5%; branch 1 at q = (1/5, 1/15, 0), ×4, 11 cm⁻¹, 1.5 km/s, 28 ps, 2.5%; branch 3 at q = (1/5, 0, 0), ×2, 13 cm⁻¹, 2.7 km/s, 16 ps, 2.5%; branch 1 at q = (1/5, 0, 0), ×2, 8 cm⁻¹, 1.8 km/s, 28 ps, 1.8%; branch 3 at q = (0, 0, 1/7), ×2, 13 cm⁻¹, 2.6 km/s, 12 ps, 1.6%; branch 2 at q = (1/5, 1/15, 0), ×4, 11 cm⁻¹, 1.5 km/s, 18 ps, 1.6%. The modes nearest Γ also stand for the longer waves that the mesh misses, so their shares, and those of the lowest frequencies, depend on the mesh. The four-phonon rates are sampled at random, so the lifetime and share of a mode that is scattered mostly that way can be far off.", "It would be 15% higher without four-phonon scattering, the same with one isotope of each element, and the same by relaxation times, which treat every collision as resisting the flow. Tunnelling between modes gives 47% of it, or 0.20 W/(m K), which is left out of the shares of the heat above. Our own correction for the longest sound waves, which phono3py's mesh samples poorly, gives 7% of the conductivity. In grains of 100 nm, whose walls scatter every phonon, it is 0.40 W/(m K), or 93% as much. That includes 0.20 W/(m K) of tunnelling, which was calculated again with the walls' scattering added to the modes' widths. Of the heat in those grains, tunnelling aside, half is carried below 29 cm⁻¹ and nine tenths below 98, and the lowest three branches carry 60%. With tunnelling, the conductivity within such a grain is 0.34 W/(m K) along a, 0.54 along b and 0.33 along c. Tunnelling isn't calculated again for the mean values without four-phonon scattering and with one isotope of each element, but is held at 0.20 W/(m K).", "By the fitted force constants, the lowest optical mode at Γ is 31 cm⁻¹, moving the atoms mostly along b, with 41% of its kinetic energy on I, 32% on Cd (26% on Cd2) and 25% on Bi; and the lowest mode of the waves that double the cell, at q = (0, 0, 1/2), is 17 cm⁻¹, moving the atoms mostly along b, with 58% of its kinetic energy on Bi, 27% on Se (14% on Se2 and 14% on Se1) and 14% on Cd (14% on Cd1). Under 40 cm⁻¹ the fit can be off by tens of cm⁻¹, and can hide a weak instability. A mode can be low because its atoms are heavy, so these shares needn't show which atom is held most loosely.", "At 600 K its phonons are strongly damped. Heat then also shifts their frequencies, which is left out, and can change the value by a third or more.", "A separate calculation of its harmonic spectrum, by frozen waves, found no imaginary mode at its own wavevectors."]}, "run_times": {"this_property": ["Drawing of randomly displaced supercells: 1 s on 4 vCPUs (AMD EPYC).", "r²SCAN+rVV10 single point, 146 runs: from 8 s (30 atoms, 2×2×2 k-mesh) to 62 s (50 atoms, 24 k-points) on 16 vCPUs (AMD EPYC), summing to 43 min.", "r²SCAN DFPT permittivity and Born charges with their ground state (10 atoms, 60 k-points, further k-points of its own for the field's response): 86 s on 16 vCPUs (AMD EPYC).", "phono3py and FourPhonon, phonon Boltzmann transport with three-phonon scattering and randomly sampled four-phonon processes, after a fit of force constants to given forces (10 atoms, 1,050 three-phonon q-points): 5.8 min on 16 vCPUs (Intel Xeon).", "Together these used 13 vCPU-hours."]}}